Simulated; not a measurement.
{"material": "AlN with In on 16.7% of the cation sites, with the dopants filling whole columns along c, stress-free", "wanted": "its permittivity, stiffness and piezoelectric constants", "series": ["AlN with 8 In on cation sites, in a cell of 48 formula units, stress-free: the dopants' arrangement changes", "AlN with 8 X on cation sites, in a cell of 48 formula units, with the dopants filling whole columns along c, stress-free: the element X changes", "AlN with n In on cation sites, in a cell of 48 formula units, with the dopants filling whole columns along c, stress-free: the number n changes"], "method": "Plane-wave PAW DFT in our DFT code, at 0 K, in a neutral periodic cell of 48 formula units, Al40In8N48, with a smooth cutoff centred at 570 eV (510 in HSE06). Structures were searched with the learned potential PET-MAD, and relaxed on the forces of r²SCAN+rVV10. The cell's a and c are relaxed, and it keeps its hexagonal shape. Values in r²SCAN, PBEsol, LDA and HSE06 are each relaxed again in that functional, on its own lattice. Gaps are between the last filled and the first empty level on four k-points that include Γ, after a search for lower electronic states. Optical permittivities and Born charges are by perturbation theory, on k-points that our DFT code refines. The ions' harmonic response, the stiffness and the Berry phases are by finite differences on the k-point (¼, ¼, ¼), and in HSE06 on those four points.", "definitions": "Permittivities are relative and at fixed strain, stiffnesses are at fixed field, and piezoelectric constants are the proper ones. All are those of one domain, with no part from moving walls, hopping defects or a change of phase. Axis 3 is c, from a cation to the anion that it bonds along c, and the tensors are averaged about it. d33f = e33/C33 and e31f = e31 − e33·C13/C33 are a clamped film's, kt² = e33²/(e33² + ε₀·ε33·C33), and the sound speed is the longitudinal one at open circuit. The effective polar frequency is that at which one vibration with all the Born charges' strength would give the ions' part of the permittivity. The shifts are means along axis 3, for a field or a strain along it, and linearity is tested only there. Coordinations are Hoppe's effective ones.", "known_errors": ["Mean errors of r²SCAN+rVV10 against measurements at room temperature, with marks that were set beforehand: undoped wurtzites' stiffness, 5% on 15 values (mark 10%); undoped wurtzites' piezoelectric constants, 17% on 6 values (mark 20%); undoped wurtzites' static permittivity, 8% on 5 values (mark 15%); AlScN's stiffness, 5% on 14 values (mark 10%) and 8% on 6 changes with doping (mark 50%); AlScN's piezoelectric constants e, 10% on 11 values (mark 20%) and 22% on 2 changes with doping (mark 50%); AlScN's piezoelectric constants d, 13% on 7 values (mark 30%); d33 in wurtzite alloys other than AlScN, 57% on 4 values (mark 30%), which misses; their gain in d33, 37% on 6 changes with doping (mark 50%); AlN alloys' coupling, 36% on 7 values (mark 30%) and 65% on 2 changes with doping (mark 50%), which misses; AlN alloys' sound speed, 6% on 5 values (mark 7%) and 20% on 3 changes with doping (mark 50%); AlN alloys' static permittivity, 19% on 8 values (mark 20%); wurtzites' optical permittivity, 12% on 11 values (mark 10%) and 37% on 5 changes with doping (mark 50%), which misses.", "For AlN and its alloys alone, the sizes were off by these amounts: static permittivity −35 to +15% (9 values); constants e −13 to +24% (14 values); constants d −22 to +28% (9 values); coupling −4 to +94% (7 values); stiffness −16 to +14% (19 values); optical permittivity −6 to −3% (3 values).", "Most alloys' measured values are films' or resonators', and laboratories differ by up to about half, so that error may not all be the method's. Strained films, GaN's piezoelectric constants and hosts other than AlN, GaN and ZnO weren't checked against measurements.", "Against denser k-meshes, in three alloys, the semilocal permittivities, stiffnesses and e33 moved by 0.2% at most, and the shears' e by under 2%.", "In 8 polar cells VASP, along our DFT code's patterns of shifts, differed on average by 12.6% in the ions' part of ε33, 1.2% in e33 and 0.3% in C33.", "In 12 nitride alloys, the standard deviation between two or three quasi-random arrangements was 0 to 8% in e33, 1 to 12% in d33f and 0 to 5% in ε33."], "phases": {"wurtzite": {"static_permittivity_33": {"r²SCAN+rVV10": 9.89, "r²SCAN": 9.93, "PBEsol": 10.53, "LDA": 10.21, "HSE06": 9.78}, "static_permittivity_11": {"r²SCAN+rVV10": 8.4, "r²SCAN": 8.44, "PBEsol": 8.95, "LDA": 8.71, "HSE06": 8.31}, "optical_permittivity_33": {"r²SCAN+rVV10": 4.79, "r²SCAN": 4.77, "PBEsol": 5.22, "LDA": 5.1, "HSE06": 4.65}, "optical_permittivity_11": {"r²SCAN+rVV10": 4.59, "r²SCAN": 4.58, "PBEsol": 4.99, "LDA": 4.88, "HSE06": 4.47}, "e33_C_per_m2": {"r²SCAN+rVV10": 1.44, "r²SCAN": 1.39, "PBEsol": 1.46, "LDA": 1.51, "HSE06": 1.43}, "e31_C_per_m2": {"r²SCAN+rVV10": -0.6, "r²SCAN": -0.58, "PBEsol": -0.62, "LDA": -0.65, "HSE06": -0.6}, "e15_C_per_m2": {"r²SCAN+rVV10": -0.35, "r²SCAN": -0.33, "PBEsol": -0.37, "LDA": -0.39, "HSE06": -0.35}, "d33_pm_per_V": {"r²SCAN+rVV10": 5.4, "r²SCAN": 5.1, "PBEsol": 5.9, "LDA": 5.9, "HSE06": 5.3}, "d31_pm_per_V": {"r²SCAN+rVV10": -2.3, "r²SCAN": -2.2, "PBEsol": -2.6, "LDA": -2.6, "HSE06": -2.3}, "d15_pm_per_V": {"r²SCAN+rVV10": -3.3, "r²SCAN": -3.1, "PBEsol": -3.8, "LDA": -3.9, "HSE06": -3.3}, "d33f_pm_per_V": {"r²SCAN+rVV10": 4.0, "r²SCAN": 3.87, "PBEsol": 4.33, "LDA": 4.28, "HSE06": 3.97}, "e31f_C_per_m2": {"r²SCAN+rVV10": -1.03, "r²SCAN": -0.98, "PBEsol": -1.07, "LDA": -1.12, "HSE06": -1.02}, "thickness_coupling_kt2_percent": {"r²SCAN+rVV10": 6.2, "r²SCAN": 5.8, "PBEsol": 6.3, "LDA": 6.7, "HSE06": 6.1}, "C33_GPa": {"r²SCAN+rVV10": 360, "r²SCAN": 359, "PBEsol": 337, "LDA": 354, "HSE06": 360}, "C11_GPa": {"r²SCAN+rVV10": 367, "r²SCAN": 365, "PBEsol": 342, "LDA": 359, "HSE06": 368}, "C12_GPa": {"r²SCAN+rVV10": 137, "r²SCAN": 134, "PBEsol": 131, "LDA": 139, "HSE06": 136}, "C13_GPa": {"r²SCAN+rVV10": 106, "r²SCAN": 103, "PBEsol": 103, "LDA": 109, "HSE06": 106}, "C44_GPa": {"r²SCAN+rVV10": 106, "r²SCAN": 106, "PBEsol": 96, "LDA": 100, "HSE06": 107}, "sound_speed_along_c_km_per_s": {"r²SCAN+rVV10": 9.6, "r²SCAN": 9.58, "PBEsol": 9.32, "LDA": 9.47, "HSE06": 9.6}, "gap_eV": {"r²SCAN+rVV10": 3.49, "r²SCAN": 3.49, "PBEsol": 2.91, "LDA": 3.12, "HSE06": 4.3}, "lattice_constants_A": {"r²SCAN+rVV10": [3.173, 5.089], "r²SCAN": [3.178, 5.098], "PBEsol": [3.18, 5.103], "LDA": [3.154, 5.063], "HSE06": [3.174, 5.087]}, "what_explains_them_in_r²SCAN+rVV10": {"c_over_a": 1.604, "mean_u": 0.3816, "least_and_most_buckling_of_a_column_A": [0.38, 0.69], "volume_per_cation_site_A3": 22.19, "density_g_per_cm3": 4.162, "by_element": {"Al": {"coordination": 4.0, "bond_A": 1.897, "bader_charge_e": 2.5, "born_charge_11_33_e": [2.56, 2.65], "shift_against_N_pm_per_MV_per_cm": 0.2, "shift_against_N_pm_per_percent_of_strain": 0.83}, "In": {"coordination": 4.0, "bond_A": 2.129, "bader_charge_e": 1.56, "born_charge_11_33_e": [2.64, 3.1], "shift_against_N_pm_per_MV_per_cm": 0.33, "shift_against_N_pm_per_percent_of_strain": 1.66}, "N": {"coordination": 3.8, "bond_A": 1.915, "bader_charge_e": -2.34, "born_charge_11_33_e": [-2.58, -2.72]}}, "largest_shear_stress_that_the_held_shape_leaves_GPa": 0.4, "effective_polar_frequency_11_33_per_cm": [633, 575], "ions'_part_of_the_permittivity_33": {"linear": 5.1, "between fields of ±1 MV/cm": 5.1}, "with_the_ions_clamped": {"e33_C_per_m2": -0.51, "C33_GPa": 450}, "ions'_part_of_e33_C_per_m2": {"linear": 1.95, "between strains of ±0.5%": 1.95}}}}, "changes": {"from": "AlN with In on 16.7% of the cation sites, stress-free", "the wurtzite phase's static permittivity along c": {"r²SCAN+rVV10": 0.11, "r²SCAN": 0.11, "PBEsol": 0.1, "LDA": 0.09, "HSE06": 0.09, "methods_agree_on_the_sign": "yes"}, "the wurtzite phase's e33, in C/m²": {"r²SCAN+rVV10": 0.07, "r²SCAN": 0.07, "PBEsol": 0.06, "LDA": 0.06, "HSE06": 0.06, "methods_agree_on_the_sign": "yes"}, "the wurtzite phase's d33 with its plane clamped, in pm/V": {"r²SCAN+rVV10": 0.2, "r²SCAN": 0.2, "PBEsol": 0.19, "LDA": 0.18, "HSE06": 0.18, "methods_agree_on_the_sign": "yes"}, "the wurtzite phase's thickness coupling kt², in %": {"r²SCAN+rVV10": 0.5, "r²SCAN": 0.5, "PBEsol": 0.4, "LDA": 0.5, "HSE06": 0.4, "methods_agree_on_the_sign": "yes"}, "the wurtzite phase's C33, in GPa": {"r²SCAN+rVV10": -1, "r²SCAN": 0, "PBEsol": 0, "LDA": -1, "HSE06": 0, "methods_agree_on_the_sign": "too close to tell"}}, "r²SCAN+rVV10_structure_of_the_wurtzite_phase": {"cell_A": [[9.52, 0.0, 0.0], [0.0, 10.993, 0.0], [0.0, 0.0, 10.179]], "fractional_positions": {"Al": "0.9944 0.0012 0.9994; 0.1612 0.2509 0.9993; 0.0012 0.1665 0.2489; 0.1577 0.4159 0.2510; 0.9944 0.0012 0.4994; 0.1612 0.2509 0.4993; 0.0012 0.1665 0.7489; 0.1577 0.4159 0.7510; 0.9939 0.4991 0.9997; 0.1594 0.7520 0.9998; 0.0037 0.6659 0.2489; 0.1586 0.9157 0.2506; 0.9939 0.4991 0.4997; 0.1594 0.7520 0.4998; 0.0037 0.6659 0.7489; 0.1586 0.9157 0.7506; 0.5054 0.2434 0.0009; 0.3293 0.1668 0.2510; 0.5054 0.2434 0.5009; 0.3293 0.1668 0.7510; 0.5012 0.7542 0.0013; 0.3258 0.6780 0.2511; 0.5018 0.9197 0.2507; 0.5012 0.7542 0.5013; 0.3258 0.6780 0.7511; 0.5018 0.9197 0.7507; 0.6736 0.9983 0.9990; 0.8342 0.2481 0.9986; 0.6712 0.1595 0.2488; 0.8410 0.4109 0.2507; 0.6736 0.9983 0.4990; 0.8342 0.2481 0.4986; 0.6712 0.1595 0.7488; 0.8410 0.4109 0.7507; 0.6775 0.4970 0.0034; 0.8393 0.7526 0.0006; 0.8387 0.9199 0.2492; 0.6775 0.4970 0.5034; 0.8393 0.7526 0.5006; 0.8387 0.9199 0.7492", "In": "0.3314 0.9996 0.9989; 0.5018 0.4088 0.2496; 0.3314 0.9995 0.4989; 0.5018 0.4088 0.7496; 0.3281 0.5043 0.9984; 0.3281 0.5043 0.4984; 0.6694 0.6717 0.2502; 0.6694 0.6717 0.7502", "N": "0.0004 0.0041 0.1875; 0.1658 0.2512 0.1879; 0.9992 0.1649 0.4383; 0.1461 0.4098 0.4359; 0.0004 0.0041 0.6875; 0.1658 0.2512 0.6879; 0.9992 0.1648 0.9383; 0.1461 0.4098 0.9359; 0.9986 0.5004 0.1878; 0.1624 0.7529 0.1870; 0.9990 0.6634 0.4379; 0.1454 0.9108 0.4358; 0.9986 0.5004 0.6878; 0.1624 0.7529 0.6871; 0.9990 0.6634 0.9379; 0.1454 0.9108 0.9358; 0.3284 0.9990 0.2120; 0.5011 0.2254 0.1850; 0.3319 0.1853 0.4356; 0.5175 0.4088 0.4597; 0.3284 0.9990 0.7120; 0.5011 0.2254 0.6850; 0.3319 0.1853 0.9356; 0.5175 0.4088 0.9597; 0.3162 0.5107 0.2104; 0.4836 0.7602 0.1851; 0.3316 0.6892 0.4360; 0.5190 0.9123 0.4350; 0.3162 0.5107 0.7104; 0.4836 0.7602 0.6851; 0.3316 0.6892 0.9360; 0.5190 0.9123 0.9350; 0.6707 0.9959 0.1876; 0.8350 0.2464 0.1887; 0.6705 0.1628 0.4378; 0.8353 0.4127 0.4378; 0.6707 0.9959 0.6876; 0.8350 0.2464 0.6887; 0.6705 0.1628 0.9378; 0.8353 0.4126 0.9378; 0.6870 0.4914 0.1853; 0.8540 0.7607 0.1856; 0.6691 0.6660 0.4621; 0.8346 0.9162 0.4373; 0.6870 0.4914 0.6853; 0.8540 0.7607 0.6856; 0.6691 0.6660 0.9621; 0.8346 0.9162 0.9373"}}, "run_times": ["one phase's search with PET-MAD, and its r²SCAN+rVV10 relaxations in our DFT code, 2 runs (96 atoms): 119 to 258 s each on 8 vCPUs (AMD EPYC).", "r²SCAN+rVV10 relaxations and responses to fields and strains, for 1 phase, in our DFT code (96 atoms): 48 s on one H200.", "the phases relaxed again in r²SCAN, in our DFT code, with steps from PET-MAD (96 atoms): 56 s on 8 vCPUs (AMD EPYC).", "r²SCAN relaxations and responses to fields and strains, for 1 phase, in our DFT code (96 atoms): 32 s on one H200.", "the phases relaxed again in PBEsol, in our DFT code, with steps from PET-MAD (96 atoms): 47 s on 8 vCPUs (AMD EPYC).", "PBEsol relaxations and responses to fields and strains, for 1 phase, in our DFT code (96 atoms): 28 s on one H200.", "the phases relaxed again in LDA, in our DFT code, with steps from PET-MAD (96 atoms): 41 s on 8 vCPUs (AMD EPYC).", "LDA relaxations and responses to fields and strains, for 1 phase, in our DFT code (96 atoms): 26 s on one H200.", "HSE06 relaxations and responses to fields and strains, for 1 phase, in our DFT code (96 atoms): 104 s on one H200."]}